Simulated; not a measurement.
{"formula": "NaSr2Cd2Sb3", "space_group": "Pnma", "property": "spin–orbit splittings at the band edges", "method": {"name": "r²SCAN with spin–orbit coupling", "program": "dft", "known_error": "In our tests on 11 semiconductors with no atom heavier than tellurium, r²SCAN's split-off energies were typically 5% under the measured ones (in Carrier and Wei, arXiv:cond-mat/0403409), while its gaps are usually too narrow, and its spin splittings have had only one test against measurement (Sakano et al., arXiv:1205.3005)."}, "notes": ["The bands, and so the gap, were made self-consistent with spin–orbit coupling, with no atom moved.", "The crystal has an inversion, which with time reversal keeps every level twofold, so no band's spins are split.", "The remaining notes are on the crystal's structure and ground state.", "Without spin–orbit coupling, a narrow gap in r²SCAN+rVV10 of a compound of Sb, Te, Hg or Tl can be too wide as well as too narrow.", "With spin–orbit coupling a gap in r²SCAN+rVV10 is usually too narrow, so it needn't be nearer the real one than the gap without."], "caution": "Some of these results are doubtful; see the notes after them.", "structure": {"cell": {"a": 12.626, "b": 4.769, "c": 16.154}, "sites": [["Na", "4c", 0.0982, 0.25, 0.0528], ["Sr", "4c", 0.1261, 0.25, 0.7868], ["Sr", "4c", 0.3933, 0.25, 0.9271], ["Cd", "4c", 0.144, 0.25, 0.2836], ["Cd", "4c", 0.1932, 0.25, 0.5803], ["Sb", "4c", 0.3019, 0.25, 0.4241], ["Sb", "4c", 0.3688, 0.25, 0.6917], ["Sb", "4c", 0.4286, 0.25, 0.1312]], "relaxed_in": "r²SCAN+rVV10", "starting_structure": "a calculated one from the Materials Cloud three-dimensional crystals database, as copied in the data set Massive Atomic Diversity"}, "values": {"r²SCAN_gap_without_the_coupling_eV": 0.54, "r²SCAN_gap_with_the_coupling_eV": 0.38, "valence_top_at": "Γ", "conduction_bottom_at": "Γ", "valence_spin_splitting_meV": 0, "valence_spin_splitting_coefficient_α_eV_Å": 0, "conduction_spin_splitting_meV": 0, "conduction_spin_splitting_coefficient_α_eV_Å": 0}, "ground_state": {"method": "r²SCAN+rVV10", "program": "dft", "energy_above_hull_meV_per_atom": 0, "magnetic_order": "none"}, "notes_on_the_results": {"notes": ["Without the coupling, the valence edge at Γ has three levels within 112 meV. With it, the second pair of levels there lies 83 meV lower than the first, and the third 352 meV lower. The closest fit to one threefold level has a split-off energy of 299 meV. That doesn't count as a value, since without the coupling another level lies only 197 meV beyond them, and may be among those pairs.", "Without the coupling, the conduction edge isn't a threefold level that lies clear of the other bands, so it gets no split-off energy.", "The remaining notes are on the crystal's structure and ground state.", "The ground state's band edges weren't searched for again with spin–orbit coupling, so its gap with that may be too wide."]}, "run_times": {"this_property": ["r²SCAN single point (32 atoms, 12 k-points): 34 s on 4 vCPUs (AMD EPYC).", "r²SCAN single point (32 atoms, 48 k-points): 26 s on 16 vCPUs (AMD EPYC).", "r²SCAN single point with band energies, 2 runs (32 atoms, 32 k-points): 20 s (bands at 4 k-points) and 80 s (bands at 66 k-points) on 16 vCPUs (AMD EPYC).", "r²SCAN+SOC single point with band energies (32 atoms, 20 k-points, with a search for the band edges over many further k-points): 50 s on 16 vCPUs (AMD EPYC).", "Together these used 49 vCPU-minutes."]}}